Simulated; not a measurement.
{"material": "amorphous Sr₀.₇Tb₀.₃O₁.₁₅ on 4H-SiC", "family": "amorphous insulators on GaN and silicon carbide", "design": {"channel": "4H-SiC", "host": "Sr", "guest": "Tb", "share": 0.3, "nitrogen": 0}, "what": "one periodic stack of amorphous Sr₀.₇Tb₀.₃O₁.₁₅ and 4H-SiC(0001), with two interfaces", "formula": "Sr28Tb12C120H24O58Si120", "method": "Quenched from the melt with the learned potential PET-MAD, and partly relaxed in r²SCAN (our DFT code) with the channel's inner planes held. The barriers use this stack's line-up, HSE06 edges for the channel, and dielectric-dependent PBE0 edges for the vibrating glass. The channel is two mirrored halves, whose backs are capped with hydrogen and face each other across a gap.", "check_against_measurements": {"summary": "Barriers for holes were compared with 18 photoemission values from three groups, mostly of simple oxides on GaN. A change of insulator within one group's values was 0.63 eV off, against 1.03 eV for predicting no change, but among the metal oxides alone it was hardly better than predicting no change. Barriers for electrons failed the same check (1.6 eV off, no better than no change), and oxynitrides, the interface's own dipole and the other properties are unchecked.", "properties": {"barrier for holes": {"bar": "missed, with an error in a change of 0.63 eV, where 0.5 was allowed and predicting no change gives 1.03", "least_change_taken_as_resolved": "0.65 eV"}}, "failed": {"barrier for electrons": "an error in a change of 1.63 eV, against a bar of 0.50 and 1.60 for predicting no change"}}, "known_limit": "Against 12 measured cases on GaN and SiC, ten of this method's conduction edges were within about 0.8 eV, as often high as low. MgO's was about 3 eV too low, and that of an oxide of Al and Ti 1.5 eV too high. So a change in the barrier for electrons between insulators was no better than predicting none. Where our DFT code holds a lanthanide's 4f shell in the core, it uses pslibrary's PAW files with an added f projector. That projector was set by agreement with VASP, so a repeat in VASP isn't wholly independent.", "caveats": ["The learned potential treated Tb as Y. DFT has Tb with its 4f shell in the core, so the edges leave out any 4f levels.", "By our own rule, a cell is partly crystallised if its cations' strongest Bragg peak is over half a perfect crystal's. Glassy ones have 0.15 to 0.4 of it, and some lie between.", "The hybrid's gaps of these glasses can miss those of real films by about 2 eV either way. Silica's is 9.9 eV against a measured 8.9 (Afanas'ev and Stesmans, 2000), and MgO's barriers on GaN are 2.3 eV for holes and 0.1 for electrons, against a measured 1.2 and 2.8 (Supardan and colleagues, 2019)."], "quench_ps": 13.8, "partly_crystallised": false, "strongest_bragg_peak_of_the_cations": 0.491, "barriers_ev": {"electrons": -1.219, "holes": 2.736}, "r2scan_gap_at_one_k_point_ev": 1.09, "largest_force_left_ev_angstrom": 0.128, "structure_from_learned_potential": {"lattice_angstrom": [[9.228, 5.328, 0.0], [-9.228, 5.328, 0.0], [0.0, 0.0, 48.962]], "sites_fractional": [["Si", 0.999, 0.5035, 0.5604], ["Si", 0.1681, 0.8312, 0.5604], ["Si", 0.0029, 0.0007, 0.5598], ["Si", 0.1647, 0.3293, 0.5598], ["Si", 0.331, 0.6599, 0.5605], ["Si", 0.335, 0.1633, 0.5608], ["Si", 0.4969, 0.4959, 0.5607], ["Si", 0.664, 0.8346, 0.5602], ["Si", 0.5014, 0.9993, 0.5611], ["Si", 0.672, 0.3409, 0.5616], ["Si", 0.8322, 0.6708, 0.5612], ["Si", 0.8339, 0.1687, 0.5519], ["C", 0.1667, 0.6646, 0.5469], ["C", 0.3354, 0.9985, 0.5472], ["C", 0.1687, 0.1656, 0.5468], ["C", 0.3312, 0.4956, 0.5467], ["C", 0.4976, 0.832, 0.5473], ["C", 0.502, 0.3317, 0.5476], ["C", 0.6645, 0.6672, 0.5476], ["C", 0.8341, 0.0006, 0.5465], ["C", 0.6664, 0.1692, 0.5474], ["C", 0.8342, 0.5043, 0.5471], ["C", 0.0007, 0.8335, 0.5472], ["C", 0.0007, 0.3364, 0.5465], ["Si", 0.1667, 0.6666, 0.5087], ["Si", 0.3334, 0.9994, 0.5088], ["Si", 0.1679, 0.1665, 0.5085], ["Si", 0.3333, 0.4992, 0.5086], ["Si", 0.4986, 0.8324, 0.5088], ["Si", 0.5004, 0.3333, 0.509], ["Si", 0.6658, 0.6663, 0.5089], ["Si", 0.8334, 0.9992, 0.5075], ["Si", 0.6654, 0.1672, 0.5079], ["Si", 0.8333, 0.5015, 0.5088], ["Si", 0.0003, 0.8331, 0.5088], ["Si", 0.0011, 0.335, 0.5075], ["C", 0.1667, 0.5, 0.4955], ["C", 0.3333, 0.8333, 0.4955], ["C", 0.1667, 1.0, 0.4955], ["C", 0.3333, 0.3333, 0.4955], ["C", 0.5, 0.6667, 0.4955], ["C", 0.5, 0.1667, 0.4955], ["C", 0.6667, 0.5, 0.4955], ["C", 0.8333, 0.8333, 0.4955], ["C", 0.6667, 1.0, 0.4955], ["C", 0.8333, 0.3333, 0.4955], ["C", 0.0, 0.6667, 0.4955], ["C", 0.0, 0.1667, 0.4955], ["Si", 0.1667, 0.5, 0.4568], ["Si", 0.3333, 0.8333, 0.4568], ["Si", 0.1667, 1.0, 0.4568], ["Si", 0.3333, 0.3333, 0.4568], ["Si", 0.5, 0.6667, 0.4568], ["Si", 0.5, 0.1667, 0.4568], ["Si", 0.6667, 0.5, 0.4568], ["Si", 0.8333, 0.8333, 0.4568], ["Si", 0.6667, 1.0, 0.4568], ["Si", 0.8333, 0.3333, 0.4568], ["Si", 0.0, 0.6667, 0.4568], ["Si", 0.0, 0.1667, 0.4568], ["C", 0.1667, 0.6667, 0.444], ["C", 0.3333, 0.0, 0.444], ["C", 0.1667, 0.1667, 0.444], ["C", 0.3333, 0.5, 0.444], ["C", 0.5, 0.8333, 0.444], ["C", 0.5, 0.3333, 0.444], ["C", 0.6667, 0.6667, 0.444], ["C", 0.8333, 0.0, 0.444], ["C", 0.6667, 0.1667, 0.444], ["C", 0.8333, 0.5, 0.444], ["C", 0.0, 0.8333, 0.444], ["C", 0.0, 0.3333, 0.444], ["Si", 0.1667, 0.6667, 0.4054], ["Si", 0.3333, 0.0, 0.4054], ["Si", 0.1667, 0.1667, 0.4054], ["Si", 0.3333, 0.5, 0.4054], ["Si", 0.5, 0.8333, 0.4054], ["Si", 0.5, 0.3333, 0.4054], ["Si", 0.6667, 0.6667, 0.4054], ["Si", 0.8333, 0.0, 0.4054], ["Si", 0.6667, 0.1667, 0.4054], ["Si", 0.8333, 0.5, 0.4054], ["Si", 0.0, 0.8333, 0.4054], ["Si", 0.0, 0.3333, 0.4054], ["C", 1.0, 0.5, 0.3927], ["C", 0.1667, 0.8333, 0.3927], ["C", 0.0, 0.0, 0.3927], ["C", 0.1667, 0.3333, 0.3927], ["C", 0.3333, 0.6667, 0.3927], ["C", 0.3333, 0.1667, 0.3927], ["C", 0.5, 0.5, 0.3927], ["C", 0.6667, 0.8333, 0.3927], ["C", 0.5, 1.0, 0.3927], ["C", 0.6667, 0.3333, 0.3927], ["C", 0.8333, 0.6667, 0.3927], ["C", 0.8333, 0.1667, 0.3927], ["Si", 1.0, 0.5, 0.354], ["Si", 0.1667, 0.8333, 0.354], ["Si", 0.0, 0.0, 0.354], ["Si", 0.1667, 0.3333, 0.354], ["Si", 0.3333, 0.6667, 0.354], ["Si", 0.3333, 0.1667, 0.354], ["Si", 0.5, 0.5, 0.354], ["Si", 0.6667, 0.8333, 0.354], ["Si", 0.5, 1.0, 0.354], ["Si", 0.6667, 0.3333, 0.354], ["Si", 0.8333, 0.6667, 0.354], ["Si", 0.8333, 0.1667, 0.354], ["C", 0.1667, 0.6667, 0.3411], ["C", 0.3333, 0.0, 0.3411], ["C", 0.1667, 0.1667, 0.3411], ["C", 0.3333, 0.5, 0.3411], ["C", 0.5, 0.8333, 0.3411], ["C", 0.5, 0.3333, 0.3411], ["C", 0.6667, 0.6667, 0.3411], ["C", 0.8333, 0.0, 0.3411], ["C", 0.6667, 0.1667, 0.3411], ["C", 0.8333, 0.5, 0.3411], ["C", 0.0, 0.8333, 0.3411], ["C", 0.0, 0.3333, 0.3411], ["H", 0.1667, 0.6667, 0.3193], ["H", 0.3333, 0.0, 0.3193], ["H", 0.1667, 0.1667, 0.3193], ["H", 0.3333, 0.5, 0.3193], ["H", 0.5, 0.8333, 0.3193], ["H", 0.5, 0.3333, 0.3193], ["H", 0.6667, 0.6667, 0.3193], ["H", 0.8333, 0.0, 0.3193], ["H", 0.6667, 0.1667, 0.3193], ["H", 0.8333, 0.5, 0.3193], ["H", 0.0, 0.8333, 0.3193], ["H", 0.0, 0.3333, 0.3193], ["Si", 0.0014, 0.5029, 0.9998], ["Si", 0.1678, 0.8333, 0.0003], ["Si", 0.0034, 0.0004, 0.0006], ["Si", 0.1702, 0.3298, 0.999], ["Si", 0.3333, 0.6648, 0.0003], ["Si", 0.3368, 0.1679, 0.9996], ["Si", 0.5004, 0.503, 0.0], ["Si", 0.6697, 0.8361, 0.9988], ["Si", 0.5034, 0.0024, 0.9979], ["Si", 0.6712, 0.3377, 0.0003], ["Si", 0.834, 0.671, 0.9999], ["Si", 0.8398, 0.1688, 0.9992], ["C", 0.1679, 0.6672, 0.0131], ["C", 0.337, 0.0011, 0.0122], ["C", 0.17, 0.1658, 0.0131], ["C", 0.3335, 0.4991, 0.013], ["C", 0.5019, 0.8352, 0.0117], ["C", 0.503, 0.3358, 0.0125], ["C", 0.6669, 0.6694, 0.0127], ["C", 0.8357, 0.0016, 0.0126], ["C", 0.6706, 0.1685, 0.0115], ["C", 0.8352, 0.5032, 0.0129], ["C", 0.002, 0.834, 0.0133], ["C", 0.0034, 0.3352, 0.012], ["Si", 0.1667, 0.6666, 0.0514], ["Si", 0.3341, 0.0001, 0.051], ["Si", 0.1674, 0.1665, 0.0514], ["Si", 0.3331, 0.4997, 0.0513], ["Si", 0.5004, 0.8339, 0.0508], ["Si", 0.5004, 0.3338, 0.0512], ["Si", 0.6665, 0.6674, 0.0512], ["Si", 0.8335, 0.0003, 0.0512], ["Si", 0.6672, 0.1667, 0.0509], ["Si", 0.8336, 0.5006, 0.0514], ["Si", 0.0004, 0.8334, 0.0515], ["Si", 0.0006, 0.3336, 0.0509], ["C", 0.1667, 0.5, 0.0642], ["C", 0.3333, 0.8333, 0.0642], ["C", 0.1667, 1.0, 0.0642], ["C", 0.3333, 0.3333, 0.0642], ["C", 0.5, 0.6667, 0.0642], ["C", 0.5, 0.1667, 0.0642], ["C", 0.6667, 0.5, 0.0642], ["C", 0.8333, 0.8333, 0.0642], ["C", 0.6667, 1.0, 0.0642], ["C", 0.8333, 0.3333, 0.0642], ["C", 0.0, 0.6667, 0.0642], ["C", 0.0, 0.1667, 0.0642], ["Si", 0.1667, 0.5, 0.1028], ["Si", 0.3333, 0.8333, 0.1028], ["Si", 0.1667, 1.0, 0.1028], ["Si", 0.3333, 0.3333, 0.1028], ["Si", 0.5, 0.6667, 0.1028], ["Si", 0.5, 0.1667, 0.1028], ["Si", 0.6667, 0.5, 0.1028], ["Si", 0.8333, 0.8333, 0.1028], ["Si", 0.6667, 1.0, 0.1028], ["Si", 0.8333, 0.3333, 0.1028], ["Si", 0.0, 0.6667, 0.1028], ["Si", 0.0, 0.1667, 0.1028], ["C", 0.1667, 0.6667, 0.1157], ["C", 0.3333, 0.0, 0.1157], ["C", 0.1667, 0.1667, 0.1157], ["C", 0.3333, 0.5, 0.1157], ["C", 0.5, 0.8333, 0.1157], ["C", 0.5, 0.3333, 0.1157], ["C", 0.6667, 0.6667, 0.1157], ["C", 0.8333, 0.0, 0.1157], ["C", 0.6667, 0.1667, 0.1157], ["C", 0.8333, 0.5, 0.1157], ["C", 0.0, 0.8333, 0.1157], ["C", 0.0, 0.3333, 0.1157], ["Si", 0.1667, 0.6667, 0.1543], ["Si", 0.3333, 0.0, 0.1543], ["Si", 0.1667, 0.1667, 0.1543], ["Si", 0.3333, 0.5, 0.1543], ["Si", 0.5, 0.8333, 0.1543], ["Si", 0.5, 0.3333, 0.1543], ["Si", 0.6667, 0.6667, 0.1543], ["Si", 0.8333, 0.0, 0.1543], ["Si", 0.6667, 0.1667, 0.1543], ["Si", 0.8333, 0.5, 0.1543], ["Si", 0.0, 0.8333, 0.1543], ["Si", 0.0, 0.3333, 0.1543], ["C", 1.0, 0.5, 0.167], ["C", 0.1667, 0.8333, 0.167], ["C", 0.0, 0.0, 0.167], ["C", 0.1667, 0.3333, 0.167], ["C", 0.3333, 0.6667, 0.167], ["C", 0.3333, 0.1667, 0.167], ["C", 0.5, 0.5, 0.167], ["C", 0.6667, 0.8333, 0.167], ["C", 0.5, 1.0, 0.167], ["C", 0.6667, 0.3333, 0.167], ["C", 0.8333, 0.6667, 0.167], ["C", 0.8333, 0.1667, 0.167], ["Si", 1.0, 0.5, 0.2057], ["Si", 0.1667, 0.8333, 0.2057], ["Si", 0.0, 0.0, 0.2057], ["Si", 0.1667, 0.3333, 0.2057], ["Si", 0.3333, 0.6667, 0.2057], ["Si", 0.3333, 0.1667, 0.2057], ["Si", 0.5, 0.5, 0.2057], ["Si", 0.6667, 0.8333, 0.2057], ["Si", 0.5, 1.0, 0.2057], ["Si", 0.6667, 0.3333, 0.2057], ["Si", 0.8333, 0.6667, 0.2057], ["Si", 0.8333, 0.1667, 0.2057], ["C", 0.1667, 0.6667, 0.2186], ["C", 0.3333, 0.0, 0.2186], ["C", 0.1667, 0.1667, 0.2186], ["C", 0.3333, 0.5, 0.2186], ["C", 0.5, 0.8333, 0.2186], ["C", 0.5, 0.3333, 0.2186], ["C", 0.6667, 0.6667, 0.2186], ["C", 0.8333, 0.0, 0.2186], ["C", 0.6667, 0.1667, 0.2186], ["C", 0.8333, 0.5, 0.2186], ["C", 0.0, 0.8333, 0.2186], ["C", 0.0, 0.3333, 0.2186], ["H", 0.1667, 0.6667, 0.2404], ["H", 0.3333, 0.0, 0.2404], ["H", 0.1667, 0.1667, 0.2404], ["H", 0.3333, 0.5, 0.2404], ["H", 0.5, 0.8333, 0.2404], ["H", 0.5, 0.3333, 0.2404], ["H", 0.6667, 0.6667, 0.2404], ["H", 0.8333, 0.0, 0.2404], ["H", 0.6667, 0.1667, 0.2404], ["H", 0.8333, 0.5, 0.2404], ["H", 0.0, 0.8333, 0.2404], ["H", 0.0, 0.3333, 0.2404], ["O", 0.1814, 0.9472, 0.7815], ["O", 0.1159, 0.7643, 0.9125], ["O", 0.8274, 0.6745, 0.5945], ["Sr", 0.3487, 0.024, 0.6949], ["O", 0.431, 0.2747, 0.7153], ["O", 0.3236, 0.1374, 0.6542], ["O", 0.1325, 0.4037, 0.8473], ["Sr", 0.1191, 0.9536, 0.6254], ["O", 0.334, 0.1538, 0.594], ["Tb", 0.8829, 0.771, 0.6797], ["O", 0.2476, 0.7923, 0.7199], ["O", 0.3325, 0.8942, 0.8611], ["Tb", 0.8709, 0.2083, 0.6765], ["Sr", 0.5408, 0.8209, 0.6849], ["O", 0.8258, 0.9928, 0.8248], ["O", 0.8162, 0.7624, 0.7859], ["O", 0.3465, 0.1735, 0.9662], ["O", 0.328, 0.6594, 0.9668], ["O", 0.8462, 0.167, 0.9649], ["Tb", 0.514, 0.3488, 0.9413], ["O", 0.069, 0.9528, 0.703], ["O", 0.0465, 0.2187, 0.6511], ["O", 0.1423, 0.3161, 0.5925], ["Tb", 0.8613, 0.5418, 0.6244], ["Sr", 0.6976, 0.1155, 0.8087], ["Tb", 0.6579, 0.775, 0.8125], ["Tb", 0.9127, 0.6026, 0.936], ["O", 0.5002, 0.4001, 0.782], ["O", 0.1732, 0.3173, 0.9664], ["O", 0.1364, 0.0871, 0.8387], ["O", 0.1255, 0.2096, 0.7794], ["Sr", 0.19, 0.6356, 0.8767], ["Sr", 0.623, 0.6741, 0.6239], ["O", 0.8562, 0.351, 0.7908], ["O", 0.5168, 0.8629, 0.798], ["Tb", 0.329, 0.8185, 0.9407], ["Tb", 0.7166, 0.209, 0.9357], ["Sr", 0.0925, 0.8864, 0.869], ["Tb", 0.0352, 0.4799, 0.8179], ["Sr", 0.5386, 0.182, 0.6269], ["O", 0.9951, 0.0125, 0.9038], ["Tb", 0.5396, 0.0439, 0.8793], ["O", 0.8874, 0.3911, 0.6554], ["O", 0.3475, 0.6694, 0.9123], ["Sr", 0.0378, 0.3532, 0.7578], ["O", 0.824, 0.6136, 0.7133], ["O", 0.6886, 0.35, 0.5947], ["O", 0.8325, 0.6786, 0.967], ["Sr", 0.1846, 0.2075, 0.6909], ["O", 0.1725, 0.827, 0.5933], ["O", 0.1683, 0.8304, 0.9668], ["O", 0.6996, 0.0319, 0.9091], ["O", 0.7026, 0.5442, 0.6535], ["Sr", 0.0401, 0.7942, 0.7426], ["O", 0.5182, 0.012, 0.5941], ["Sr", 0.1149, 0.5999, 0.6873], ["O", 0.5307, 0.1951, 0.9092], ["Tb", 0.0233, 0.0026, 0.8008], ["Sr", 0.3114, 0.3115, 0.6229], ["O", 0.7695, 0.8801, 0.6593], ["O", 0.9934, 0.4992, 0.5934], ["O", 0.8822, 0.4033, 0.9121], ["O", 0.0209, 0.6472, 0.8402], ["O", 0.6759, 0.3425, 0.966], ["Sr", 0.6669, 0.3787, 0.6886], ["Sr", 0.9719, 0.1462, 0.864], ["O", 0.6165, 0.0994, 0.6759], ["Sr", 0.2782, 0.8382, 0.8123], ["O", 0.5215, 0.7017, 0.7255], ["Sr", 0.3255, 0.3703, 0.8214], ["Sr", 0.3303, 0.1897, 0.7604], ["Sr", 0.555, 0.671, 0.9311], ["Sr", 0.3461, 0.8177, 0.6218], ["O", 0.673, 0.8558, 0.5928], ["O", 0.678, 0.8441, 0.9652], ["O", 0.0252, 0.7271, 0.6529], ["Sr", 0.1685, 0.0094, 0.9359], ["O", 0.5922, 0.5726, 0.8338], ["O", 0.0025, 0.9986, 0.9673], ["O", 0.3219, 0.6556, 0.6584], ["O", 0.1861, 0.5851, 0.7856], ["Tb", 0.8528, 0.9991, 0.9382], ["Sr", 0.7224, 0.4254, 0.8768], ["Sr", 0.1295, 0.4629, 0.6265], ["O", 0.5069, 0.0055, 0.9639], ["O", 0.4872, 0.4847, 0.5935], ["Sr", 0.3824, 0.7491, 0.7548], ["O", 0.6782, 0.5309, 0.9158], ["O", 0.0163, 0.3255, 0.7089], ["Sr", 0.7295, 0.5085, 0.8032], ["O", 0.9956, 0.0042, 0.5925], ["O", 0.67, 0.2049, 0.8511], ["Sr", 0.5993, 0.551, 0.7402], ["O", 0.9977, 0.509, 0.9664], ["Sr", 0.8491, 0.0609, 0.6169], ["O", 0.3263, 0.6445, 0.5934], ["O", 0.4963, 0.5029, 0.9666], ["Sr", 0.136, 0.4513, 0.9369]]}, "structure_after_r2scan": {"lattice_angstrom": [[9.228, 5.328, 0.0], [-9.228, 5.328, 0.0], [0.0, 0.0, 48.962]], "sites_fractional": [["Si", 0.9967, 0.5027, 0.5603], ["Si", 0.169, 0.8305, 0.5604], ["Si", 0.0026, 0.0011, 0.5598], ["Si", 0.1619, 0.329, 0.5596], ["Si", 0.33, 0.6586, 0.5604], ["Si", 0.3332, 0.1622, 0.5605], ["Si", 0.494, 0.4932, 0.5606], ["Si", 0.6619, 0.8344, 0.5601], ["Si", 0.5014, 0.0004, 0.5606], ["Si", 0.6693, 0.3394, 0.561], ["Si", 0.8313, 0.6709, 0.5612], ["Si", 0.8328, 0.1684, 0.5505], ["C", 0.1658, 0.6635, 0.5471], ["C", 0.3345, 0.9981, 0.5471], ["C", 0.1676, 0.1659, 0.5469], ["C", 0.3299, 0.4948, 0.5467], ["C", 0.496, 0.8316, 0.5474], ["C", 0.4999, 0.3305, 0.5474], ["C", 0.6628, 0.6664, 0.548], ["C", 0.8331, 0.9999, 0.5466], ["C", 0.6657, 0.1692, 0.547], ["C", 0.8325, 0.504, 0.5473], ["C", 0.0009, 0.8335, 0.5477], ["C", 0.9991, 0.3362, 0.5462], ["Si", 0.1664, 0.6664, 0.5087], ["Si", 0.3332, 0.9991, 0.5087], ["Si", 0.1679, 0.1666, 0.5085], ["Si", 0.333, 0.4989, 0.5085], ["Si", 0.498, 0.832, 0.5088], ["Si", 0.5001, 0.3331, 0.5089], ["Si", 0.6653, 0.6659, 0.5091], ["Si", 0.8334, 0.9991, 0.5074], ["Si", 0.6653, 0.1672, 0.5076], ["Si", 0.833, 0.5016, 0.5088], ["Si", 0.0006, 0.8331, 0.5089], ["Si", 0.0008, 0.335, 0.5073], ["C", 0.1667, 0.5, 0.4955], ["C", 0.3333, 0.8333, 0.4955], ["C", 0.1667, 1.0, 0.4955], ["C", 0.3333, 0.3333, 0.4955], ["C", 0.5, 0.6667, 0.4955], ["C", 0.5, 0.1667, 0.4955], ["C", 0.6667, 0.5, 0.4955], ["C", 0.8333, 0.8333, 0.4955], ["C", 0.6667, 1.0, 0.4955], ["C", 0.8333, 0.3333, 0.4955], ["C", 0.0, 0.6667, 0.4955], ["C", 0.0, 0.1667, 0.4955], ["Si", 0.1667, 0.5, 0.4568], ["Si", 0.3333, 0.8333, 0.4568], ["Si", 0.1667, 1.0, 0.4568], ["Si", 0.3333, 0.3333, 0.4568], ["Si", 0.5, 0.6667, 0.4568], ["Si", 0.5, 0.1667, 0.4568], ["Si", 0.6667, 0.5, 0.4568], ["Si", 0.8333, 0.8333, 0.4568], ["Si", 0.6667, 1.0, 0.4568], ["Si", 0.8333, 0.3333, 0.4568], ["Si", 0.0, 0.6667, 0.4568], ["Si", 0.0, 0.1667, 0.4568], ["C", 0.1667, 0.6667, 0.444], ["C", 0.3333, 0.0, 0.444], ["C", 0.1667, 0.1667, 0.444], ["C", 0.3333, 0.5, 0.444], ["C", 0.5, 0.8333, 0.444], ["C", 0.5, 0.3333, 0.444], ["C", 0.6667, 0.6667, 0.444], ["C", 0.8333, 0.0, 0.444], ["C", 0.6667, 0.1667, 0.444], ["C", 0.8333, 0.5, 0.444], ["C", 0.0, 0.8333, 0.444], ["C", 0.0, 0.3333, 0.444], ["Si", 0.1667, 0.6667, 0.4054], ["Si", 0.3333, 0.0, 0.4054], ["Si", 0.1667, 0.1667, 0.4054], ["Si", 0.3333, 0.5, 0.4054], ["Si", 0.5, 0.8333, 0.4054], ["Si", 0.5, 0.3333, 0.4054], ["Si", 0.6667, 0.6667, 0.4054], ["Si", 0.8333, 0.0, 0.4054], ["Si", 0.6667, 0.1667, 0.4054], ["Si", 0.8333, 0.5, 0.4054], ["Si", 0.0, 0.8333, 0.4054], ["Si", 0.0, 0.3333, 0.4054], ["C", 1.0, 0.5, 0.3927], ["C", 0.1667, 0.8333, 0.3927], ["C", 0.0, 0.0, 0.3927], ["C", 0.1667, 0.3333, 0.3927], ["C", 0.3333, 0.6667, 0.3927], ["C", 0.3333, 0.1667, 0.3927], ["C", 0.5, 0.5, 0.3927], ["C", 0.6667, 0.8333, 0.3927], ["C", 0.5, 1.0, 0.3927], ["C", 0.6667, 0.3333, 0.3927], ["C", 0.8333, 0.6667, 0.3927], ["C", 0.8333, 0.1667, 0.3927], ["Si", 1.0, 0.5, 0.354], ["Si", 0.1667, 0.8333, 0.354], ["Si", 0.0, 0.0, 0.354], ["Si", 0.1667, 0.3333, 0.354], ["Si", 0.3333, 0.6667, 0.354], ["Si", 0.3333, 0.1667, 0.354], ["Si", 0.5, 0.5, 0.354], ["Si", 0.6667, 0.8333, 0.354], ["Si", 0.5, 1.0, 0.354], ["Si", 0.6667, 0.3333, 0.354], ["Si", 0.8333, 0.6667, 0.354], ["Si", 0.8333, 0.1667, 0.354], ["C", 0.1667, 0.6667, 0.3411], ["C", 0.3333, 0.0, 0.3411], ["C", 0.1667, 0.1667, 0.3411], ["C", 0.3333, 0.5, 0.3411], ["C", 0.5, 0.8333, 0.3411], ["C", 0.5, 0.3333, 0.3411], ["C", 0.6667, 0.6667, 0.3411], ["C", 0.8333, 0.0, 0.3411], ["C", 0.6667, 0.1667, 0.3411], ["C", 0.8333, 0.5, 0.3411], ["C", 0.0, 0.8333, 0.3411], ["C", 0.0, 0.3333, 0.3411], ["H", 0.1667, 0.6667, 0.3193], ["H", 0.3333, 0.0, 0.3193], ["H", 0.1667, 0.1667, 0.3193], ["H", 0.3333, 0.5, 0.3193], ["H", 0.5, 0.8333, 0.3193], ["H", 0.5, 0.3333, 0.3193], ["H", 0.6667, 0.6667, 0.3193], ["H", 0.8333, 0.0, 0.3193], ["H", 0.6667, 0.1667, 0.3193], ["H", 0.8333, 0.5, 0.3193], ["H", 0.0, 0.8333, 0.3193], ["H", 0.0, 0.3333, 0.3193], ["Si", 0.0004, 0.5019, 0.0002], ["Si", 0.1659, 0.8322, 0.0008], ["Si", 0.0022, 0.9996, 0.0009], ["Si", 0.1698, 0.3292, 0.9991], ["Si", 0.3318, 0.6628, 0.0007], ["Si", 0.3334, 0.165, 0.0002], ["Si", 0.4992, 0.5015, 0.0004], ["Si", 0.6663, 0.8328, 0.9995], ["Si", 0.5002, 0.9993, 0.9989], ["Si", 0.6689, 0.3366, 0.0002], ["Si", 0.8326, 0.6706, 0.0001], ["Si", 0.838, 0.1677, 0.9995], ["C", 0.167, 0.6662, 0.0132], ["C", 0.3349, 0.9994, 0.0127], ["C", 0.1681, 0.165, 0.0133], ["C", 0.3326, 0.4979, 0.0131], ["C", 0.4999, 0.8331, 0.0122], ["C", 0.501, 0.3338, 0.0125], ["C", 0.6656, 0.6676, 0.013], ["C", 0.8337, 1.0, 0.0125], ["C", 0.6687, 0.1674, 0.0114], ["C", 0.8336, 0.5021, 0.0127], ["C", 0.0005, 0.8332, 0.0134], ["C", 0.0025, 0.3341, 0.012], ["Si", 0.1666, 0.6664, 0.0515], ["Si", 0.3336, 0.9997, 0.0512], ["Si", 0.167, 0.1664, 0.0515], ["Si", 0.3329, 0.4994, 0.0514], ["Si", 0.4999, 0.8332, 0.0511], ["Si", 0.5001, 0.3335, 0.0513], ["Si", 0.6663, 0.6669, 0.0514], ["Si", 0.8332, 0.9999, 0.0512], ["Si", 0.667, 0.1666, 0.0509], ["Si", 0.8332, 0.5004, 0.0513], ["Si", 0.0001, 0.8332, 0.0516], ["Si", 0.0005, 0.3333, 0.0509], ["C", 0.1667, 0.5, 0.0642], ["C", 0.3333, 0.8333, 0.0642], ["C", 0.1667, 1.0, 0.0642], ["C", 0.3333, 0.3333, 0.0642], ["C", 0.5, 0.6667, 0.0642], ["C", 0.5, 0.1667, 0.0642], ["C", 0.6667, 0.5, 0.0642], ["C", 0.8333, 0.8333, 0.0642], ["C", 0.6667, 1.0, 0.0642], ["C", 0.8333, 0.3333, 0.0642], ["C", 0.0, 0.6667, 0.0642], ["C", 0.0, 0.1667, 0.0642], ["Si", 0.1667, 0.5, 0.1028], ["Si", 0.3333, 0.8333, 0.1028], ["Si", 0.1667, 1.0, 0.1028], ["Si", 0.3333, 0.3333, 0.1028], ["Si", 0.5, 0.6667, 0.1028], ["Si", 0.5, 0.1667, 0.1028], ["Si", 0.6667, 0.5, 0.1028], ["Si", 0.8333, 0.8333, 0.1028], ["Si", 0.6667, 1.0, 0.1028], ["Si", 0.8333, 0.3333, 0.1028], ["Si", 0.0, 0.6667, 0.1028], ["Si", 0.0, 0.1667, 0.1028], ["C", 0.1667, 0.6667, 0.1157], ["C", 0.3333, 0.0, 0.1157], ["C", 0.1667, 0.1667, 0.1157], ["C", 0.3333, 0.5, 0.1157], ["C", 0.5, 0.8333, 0.1157], ["C", 0.5, 0.3333, 0.1157], ["C", 0.6667, 0.6667, 0.1157], ["C", 0.8333, 0.0, 0.1157], ["C", 0.6667, 0.1667, 0.1157], ["C", 0.8333, 0.5, 0.1157], ["C", 0.0, 0.8333, 0.1157], ["C", 0.0, 0.3333, 0.1157], ["Si", 0.1667, 0.6667, 0.1543], ["Si", 0.3333, 0.0, 0.1543], ["Si", 0.1667, 0.1667, 0.1543], ["Si", 0.3333, 0.5, 0.1543], ["Si", 0.5, 0.8333, 0.1543], ["Si", 0.5, 0.3333, 0.1543], ["Si", 0.6667, 0.6667, 0.1543], ["Si", 0.8333, 0.0, 0.1543], ["Si", 0.6667, 0.1667, 0.1543], ["Si", 0.8333, 0.5, 0.1543], ["Si", 0.0, 0.8333, 0.1543], ["Si", 0.0, 0.3333, 0.1543], ["C", 1.0, 0.5, 0.167], ["C", 0.1667, 0.8333, 0.167], ["C", 0.0, 0.0, 0.167], ["C", 0.1667, 0.3333, 0.167], ["C", 0.3333, 0.6667, 0.167], ["C", 0.3333, 0.1667, 0.167], ["C", 0.5, 0.5, 0.167], ["C", 0.6667, 0.8333, 0.167], ["C", 0.5, 1.0, 0.167], ["C", 0.6667, 0.3333, 0.167], ["C", 0.8333, 0.6667, 0.167], ["C", 0.8333, 0.1667, 0.167], ["Si", 1.0, 0.5, 0.2057], ["Si", 0.1667, 0.8333, 0.2057], ["Si", 0.0, 0.0, 0.2057], ["Si", 0.1667, 0.3333, 0.2057], ["Si", 0.3333, 0.6667, 0.2057], ["Si", 0.3333, 0.1667, 0.2057], ["Si", 0.5, 0.5, 0.2057], ["Si", 0.6667, 0.8333, 0.2057], ["Si", 0.5, 1.0, 0.2057], ["Si", 0.6667, 0.3333, 0.2057], ["Si", 0.8333, 0.6667, 0.2057], ["Si", 0.8333, 0.1667, 0.2057], ["C", 0.1667, 0.6667, 0.2186], ["C", 0.3333, 0.0, 0.2186], ["C", 0.1667, 0.1667, 0.2186], ["C", 0.3333, 0.5, 0.2186], ["C", 0.5, 0.8333, 0.2186], ["C", 0.5, 0.3333, 0.2186], ["C", 0.6667, 0.6667, 0.2186], ["C", 0.8333, 0.0, 0.2186], ["C", 0.6667, 0.1667, 0.2186], ["C", 0.8333, 0.5, 0.2186], ["C", 0.0, 0.8333, 0.2186], ["C", 0.0, 0.3333, 0.2186], ["H", 0.1667, 0.6667, 0.2404], ["H", 0.3333, 0.0, 0.2404], ["H", 0.1667, 0.1667, 0.2404], ["H", 0.3333, 0.5, 0.2404], ["H", 0.5, 0.8333, 0.2404], ["H", 0.5, 0.3333, 0.2404], ["H", 0.6667, 0.6667, 0.2404], ["H", 0.8333, 0.0, 0.2404], ["H", 0.6667, 0.1667, 0.2404], ["H", 0.8333, 0.5, 0.2404], ["H", 0.0, 0.8333, 0.2404], ["H", 0.0, 0.3333, 0.2404], ["O", 0.1502, 0.9549, 0.7796], ["O", 0.0939, 0.7457, 0.9127], ["O", 0.8271, 0.6777, 0.5947], ["Sr", 0.3303, 0.0086, 0.694], ["O", 0.4015, 0.2476, 0.7148], ["O", 0.3026, 0.1243, 0.654], ["O", 0.0917, 0.3911, 0.8478], ["Sr", 0.1044, 0.9347, 0.6243], ["O", 0.3297, 0.1498, 0.5937], ["Tb", 0.8569, 0.759, 0.6783], ["O", 0.2083, 0.7772, 0.7205], ["O", 0.2966, 0.8734, 0.8597], ["Tb", 0.8492, 0.199, 0.6766], ["Sr", 0.5261, 0.8131, 0.6855], ["O", 0.7944, 0.0164, 0.8198], ["O", 0.7803, 0.7685, 0.7833], ["O", 0.3389, 0.1649, 0.9667], ["O", 0.3269, 0.656, 0.967], ["O", 0.8426, 0.1648, 0.965], ["Tb", 0.501, 0.3406, 0.9417], ["O", 0.0402, 0.9432, 0.7015], ["O", 0.0332, 0.2195, 0.6515], ["O", 0.1329, 0.3153, 0.5922], ["Tb", 0.843, 0.5287, 0.6237], ["Sr", 0.6565, 0.136, 0.8073], ["Tb", 0.6227, 0.8071, 0.8063], ["Tb", 0.8935, 0.5835, 0.9371], ["O", 0.483, 0.4065, 0.7836], ["O", 0.1747, 0.3178, 0.9663], ["O", 0.0756, 0.0399, 0.8389], ["O", 0.1097, 0.2292, 0.7804], ["Sr", 0.171, 0.6262, 0.8775], ["Sr", 0.6155, 0.671, 0.6221], ["O", 0.8279, 0.3638, 0.7902], ["O", 0.4793, 0.8931, 0.7927], ["Tb", 0.321, 0.8112, 0.9415], ["Tb", 0.6876, 0.1804, 0.9374], ["Sr", 0.0438, 0.8574, 0.8714], ["Tb", 0.9932, 0.4755, 0.8203], ["Sr", 0.5252, 0.1816, 0.626], ["O", 0.9806, 0.0047, 0.9039], ["Tb", 0.5073, 0.0204, 0.88], ["O", 0.8654, 0.3793, 0.655], ["O", 0.3303, 0.6582, 0.9116], ["Sr", 0.0044, 0.3569, 0.7584], ["O", 0.7984, 0.6087, 0.7136], ["O", 0.6819, 0.346, 0.5943], ["O", 0.8303, 0.6801, 0.9671], ["Sr", 0.1687, 0.1926, 0.6891], ["O", 0.179, 0.8248, 0.5934], ["O", 0.1663, 0.8295, 0.9673], ["O", 0.6685, 0.0052, 0.9091], ["O", 0.6792, 0.5316, 0.6534], ["Sr", 0.0136, 0.7987, 0.7411], ["O", 0.5229, 0.0185, 0.5938], ["Sr", 0.0853, 0.5896, 0.6865], ["O", 0.4923, 0.1588, 0.9112], ["Tb", 0.9918, 0.0106, 0.799], ["Sr", 0.2959, 0.3007, 0.6217], ["O", 0.7487, 0.8741, 0.6592], ["O", 0.9874, 0.4968, 0.5935], ["O", 0.8639, 0.3752, 0.9136], ["O", 0.93, 0.6042, 0.8454], ["O", 0.6718, 0.3422, 0.9656], ["Sr", 0.6406, 0.3706, 0.6899], ["Sr", 0.9357, 0.1297, 0.8639], ["O", 0.5945, 0.0872, 0.6773], ["Sr", 0.2487, 0.852, 0.8113], ["O", 0.5044, 0.7067, 0.7286], ["Sr", 0.2978, 0.4115, 0.8171], ["Sr", 0.3095, 0.2003, 0.7605], ["Sr", 0.5418, 0.6654, 0.9312], ["Sr", 0.3591, 0.8214, 0.6207], ["O", 0.6694, 0.858, 0.5928], ["O", 0.6688, 0.8366, 0.9657], ["O", 0.0001, 0.714, 0.6529], ["Sr", 0.1629, 0.0022, 0.936], ["O", 0.5381, 0.6136, 0.8294], ["O", 0.0016, 0.9984, 0.9675], ["O", 0.3043, 0.6592, 0.6595], ["O", 0.1631, 0.5905, 0.7908], ["Tb", 0.8447, 0.9907, 0.9398], ["Sr", 0.7299, 0.4102, 0.8785], ["Sr", 0.1247, 0.4659, 0.6261], ["O", 0.5013, 0.9985, 0.9648], ["O", 0.4803, 0.4761, 0.5936], ["Sr", 0.3428, 0.7405, 0.7542], ["O", 0.6672, 0.5191, 0.9149], ["O", 0.9803, 0.3263, 0.7101], ["Sr", 0.6995, 0.5392, 0.8097], ["O", 0.9947, 0.0067, 0.5927], ["O", 0.6389, 0.189, 0.8526], ["Sr", 0.606, 0.5783, 0.7449], ["O", 0.9968, 0.5081, 0.9668], ["Sr", 0.847, 0.0682, 0.6151], ["O", 0.3269, 0.6409, 0.5936], ["O", 0.4966, 0.5015, 0.9669], ["Sr", 0.1158, 0.435, 0.937]]}, "definitions": "The barrier for holes is the channel's valence edge less the insulator's, and that for electrons is the insulator's conduction edge less the channel's. By our own rule, the glass's valence edge passes over one filled level for every 20 anions, which in oxides usually puts it 0.2 to 0.7 eV under the highest, and with nitrogen can put it further. Its conduction edge passes over up to as many empty levels that are spread over fewer than ten atoms.", "run_times": ["r²SCAN and HSE06 on the channel's crystal in our DFT code (8 atoms): 8 s on 16 vCPUs (Intel Xeon).", "melt, quench and vibrations of the glass with PET-MAD, 6 runs (99 atoms): 1,376 to 3,976 s each on 4 vCPUs (AMD EPYC).", "r²SCAN relaxation of the glass in our DFT code, 6 runs (99 atoms): 229 to 599 s each on 16 vCPUs (Intel Xeon).", "levels of the glass in our DFT code, once with HSE06 and twice with dielectric-dependent PBE0, 6 runs (99 atoms): 344 to 666 s each on 16 vCPUs (Intel Xeon).", "melt and quench of the insulator on the channel with PET-MAD, 10 runs (266 atoms): 1,150 to 1,817 s each on 16 vCPUs (AMD EPYC).", "r²SCAN relaxation of the stack in our DFT code, 10 runs (362 atoms): 271 to 878 s each on 16 vCPUs (Intel Xeon)."]}